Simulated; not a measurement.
{"formula": "Y2Ru2Zn", "space_group": "C2/c", "property": "orbital make-up of the electronic states", "method": {"name": "r²SCAN, with Löwdin's projections of the states", "program": "our DFT code", "known_error": "In our tests on 61 crystals, our DFT code and VASP agreed within 0.05 eV on a centre and 1 point on a share nine times in ten, but another choice of orbitals often changes a share by 10 to 60% of itself, and typically moves a centre by 0.1 eV, or by 0.3 for an early metal's d and 0.7 for a metal's p."}, "notes": ["Our DFT code projects the states on free atoms' orbitals, made orthogonal by Löwdin's method, and our own script averages over energy, so counts and shares are approximate.", "A shell's centre is the mean energy of the middle 80% of its filled states, over all its element's atoms, and its marks are the means around their 10% and 90% points. Its count includes its share of the bonds, so a formally empty shell has one too.", "In our tests against measurement (in arXiv:1505.05245 and arXiv:2007.11150), r²SCAN put the d states of Zn and Cd 1.6 to 3.2 eV too high.", "Energies are from the Fermi level, and states are counted down to −12 eV, or −17 for Y 4d and Zn 3d. A shell may have gaps between its marks, so its centre is a mean and needn't be a level. Weight in a distant band can pull a mark far out, and the centre too.", "Densities of states are of both spins, and are converged to about 5%, except beside narrow peaks and in dips. Those at the Fermi level are averaged over about 0.1 eV, so beside a steep edge they take in its tail.", "The rest of the states lies in shells that aren't named, such as most elements' outer s, or in no orbital, as between the atoms. Most metals' empty p shells aren't projected on, so their neighbours' counts and shares take in part of that weight.", "The d shell of Y is wide enough to take in part of the neighbours' states, so its weight in the filled states and at the Fermi level can be too high."], "caution": "The crystal's structure or ground state is in some doubt; see the notes after the results.", "values": {"filled_shells": {"Y 4d": {"electrons_per_atom": 2.0, "centre_eV": -2.07, "lower_mark_eV": -4.2, "upper_mark_eV": -0.4}, "Ru 4d": {"electrons_per_atom": 7.6, "centre_eV": -2.02, "lower_mark_eV": -3.5, "upper_mark_eV": -0.7}, "Zn 3d": {"electrons_per_atom": 9.9, "centre_eV": -7.04, "lower_mark_eV": -7.1, "upper_mark_eV": -7.0}}, "states_at_the_fermi_level_per_eV_per_atom": 0.62, "mean_states_per_eV_per_atom_in_ranges_from_the_fermi_level": {"−1.5 to 0 eV": 1.02, "−0.3 to 0 eV": 0.67, "0 to 0.3 eV": 0.69, "0 to 1.5 eV": 0.75}, "shares_at_the_fermi_level_percent": {"Ru 4d": 49, "Y 4d": 29, "Zn 3d": 1, "the rest": 21}, "states_at_the_fermi_level_per_eV_per_atom_of_its_element": {"Y 4d": 0.46, "Ru 4d": 0.77, "Zn 3d": 0.019}}, "structure": {"cell": {"a": 9.562, "b": 5.446, "c": 7.964, "beta": 105.32}, "sites": [["Y", "8f", 0.1479, 0.1483, 0.1482], ["Ru", "8f", 0.1384, 0.3549, 0.5091], ["Zn", "4e", 0, 0.6353, 0.25]], "relaxed_in": "r²SCAN", "starting_structure": "a calculated one from the Alexandria database"}, "ground_state": {"method": "r²SCAN", "program": "our DFT code", "energy_above_hull_meV_per_atom": 43, "magnetic_order": "ferromagnetic", "kind_of_order_is_decided_in_this_method": false}, "notes_on_the_results": {"notes": ["Within 1.5 eV of the Fermi level the density of states, per eV and atom and averaged over about 0.1 eV, is highest (1.68) at −1.40 eV. Within 1.5 eV of the Fermi level it is lowest (0.58) at +0.60 eV.", "The remaining notes are on the crystal's structure and ground state.", "Another structure of this formula, one from OQMD in space group Immm, lies 35 meV per atom below the crystal.", "The magnetic order is undecided, since the lowest states are too close to rank with confidence. DFT often gives a metal weak moments that the real one lacks, so this one's may not be real.", "The ground state leaves out spin–orbit coupling, which is strong on Ru, and can change or remove the moments, and with them the order and any gap."]}, "run_times": {"this_property": ["Our DFT code, r²SCAN single point with density of states (10 atoms, 320 k-points, 1,764-point k-mesh for the density of states, spin-polarised): 81 s on 16 vCPUs (AMD EPYC)."]}}